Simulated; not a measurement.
{"formula": "Zr2Ga", "space_group": "I4/mcm", "property": "electron–phonon coupling and superconductivity", "method": {"name": "Harmonic phonons and their coupling to the electrons by linear response in r²SCAN, without spin–orbit coupling, and then the isotropic Eliashberg equations, with an assumed μ* of 0.13, the conventional value (arXiv:cond-mat/9604124), which we take at the phonons' root mean square energy", "program": "dft", "known_error": "In our tests on 39 superconductors it gave 0.3 to 5.5 times the measured transition temperature, and typically 1.3 times, on 20 its λ was typically 1.5 times the value inferred from experiment, and a few metals that hardly superconduct, or don't, got transitions of up to 12 K."}, "notes": ["The mesh of phonons stands for a supercell 16 Å wide. The electrons' smearing of 0.4 eV, with which the phonons were calculated, can hide a weak charge-density wave. For the sums over the Fermi surface, the phonons and their coupling were interpolated onto a much denser mesh.", "Our own script gets the gap at 0 K, which is Δ and not 2Δ, from the isotropic transition by Mitrović's fit, the coherence length from that gap, and the penetration depth from λ and the plasma energy, as means over directions for a crystal without defects."], "caution": "The crystal's structure or ground state is in some doubt; see the notes after the results.", "structure": {"cell": {"a": 6.7, "c": 5.441}, "sites": [["Zr", "8h", 0.154, 0.654, 0], ["Ga", "4a", 0, 0, 0.25]], "relaxed_in": "r²SCAN", "starting_structure": "a measured one from the Crystallography Open Database"}, "values": {"electron_phonon_coupling_lambda": 0.54, "lambda_by_the_element_that_moves": {"Zr": 0.4, "Ga": 0.14}, "three_lowest_branches_share_of_lambda_percent": 25, "most_strongly_coupled_share_of_the_zone_that_gives_half_of_lambda_percent": 42, "superconducting_temperature_K": 1.7, "superconducting_temperature_at_other_mu_star_K": {"0.10": 2.7, "0.16": 0.93}, "superconducting_temperature_anisotropic_K": 1.8, "superconducting_temperature_by_mcmillans_formula_K": 1.8, "superconducting_temperature_by_allen_and_dynes_formula_K": 1.9, "superconducting_gap_meV": 0.25, "gap_spread_percent": 43, "london_penetration_depth_nm": 60, "coherence_length_nm": 220, "sommerfeld_coefficient_with_phonon_enhancement_mJ_per_K2_per_mol_of_formula_units": 8.9, "states_of_both_spins_at_fermi_level_per_eV_per_atom": 0.82, "plasma_energy_eV": 4.1, "root_mean_square_fermi_speed_1e6_m_per_s": 0.4, "coupling_weighted_logarithmic_mean_phonon_energy_meV": 15, "coupling_weighted_root_mean_square_phonon_energy_meV": 17, "lambda_times_mean_square_phonon_energy_meV2": 150, "phonon_energy_below_which_half_of_lambda_lies_meV": 15, "highest_phonon_energy_meV": 28}, "measured": ["Measured: superconducting temperature 0.38 K (C16)."], "ground_state": {"method": "r²SCAN", "program": "dft", "energy_above_hull_meV_per_atom": 0, "magnetic_order": "none"}, "notes_on_the_results": {"notes": ["The anisotropic transition temperature is from equations that let the gap vary over the Fermi surface, and follow the density of states away from the Fermi level. At a quarter of that temperature, the middle 90% of the states at the Fermi level have gaps of 0.21 to 0.32 meV, a spread of 43% of their mean.", "With an eighth of the points on the mesh for the Fermi surface, λ comes out within 1%, and the transition within 0.1 K. The full mesh's density of states is within 3% of the converged one. The phonons' own mesh wasn't refined. The phonons were calculated directly at none of the wavevectors that would double the primitive cell, so an instability there could be missed.", "The remaining notes are on the crystal's structure and ground state.", "Learned potentials relaxed some other structures of this formula and put them higher, and DFT didn't calculate them, so one may still be lower."]}, "run_times": {"this_property": ["r²SCAN single point, 2 runs (6 atoms): 5 s (96 k-points) and 9 s (9×9×9 k-mesh) on 4 vCPUs (AMD EPYC).", "r²SCAN relaxation (6 atoms, 7×7×7 k-mesh, 4 steps): 10 s on 4 vCPUs (AMD EPYC).", "r²SCAN DFPT electron–phonon coupling with its ground state, Boltzmann resistivity and Eliashberg equations (6 atoms, 6×6×6 k-mesh, 3×3×3 q-mesh, 16×16×16 fine k- and q-mesh): 5.2 min on 60 vCPUs (Intel Xeon).", "Together these used 5.3 vCPU-hours."]}}